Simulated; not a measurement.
{"formula": "SrPd3In2", "space_group": "P6_3/mmc", "property": "Bader charges", "method": {"name": "r²SCAN, with Bader's analysis of the density", "program": "our DFT code", "known_error": "In our tests on over 100 crystals, our DFT code's and VASP's mean charges of an element differed by 0.01 e in the median, and by about 0.3 e at most, in perchlorates, where our DFT code's match a calculation with all the electrons."}, "notes": ["Sites are numbered by element in the order of the structure's list, and are given only where an element's atoms differ by 0.05 e or more.", "A Bader charge is not an oxidation state: in a salt it's usually smaller, and in an alloy it also counts how the atoms share the space.", "Our own script averages the atoms' charges, and gives any maximum of the density on a bond between two like atoms of a non-metal or metalloid to those atoms.", "Electrons between the atoms, as in an electride, count as an atom's unless the density has a maximum there."], "caution": "The crystal's structure or ground state is in some doubt; see the notes after the results.", "values": {"mean_charges_e": {"Sr": 1.4, "Pd": -0.75, "In": 0.42}, "charges_of_unlike_sites_e": {"Pd1": -0.51, "Pd2": -0.86}, "mean_basin_volumes_Å3": {"Sr": 19.1, "Pd": 22.6, "In": 20.2}}, "structure": {"cell": {"a": 4.595, "c": 13.92}, "sites": [["Sr", "2b", 0, 0, 0.25], ["Pd", "2a", 0, 0, 0], ["Pd", "4f", "1/3", "2/3", 0.1151], ["In", "4f", "1/3", "2/3", 0.5799]], "relaxed_in": "r²SCAN", "starting_structure": "a calculated one from the Alexandria database"}, "ground_state": {"method": "r²SCAN", "program": "our DFT code", "energy_above_hull_meV_per_atom": 64, "magnetic_order": "none"}, "notes_on_the_results": {"notes": ["The remaining notes are on the crystal's structure and ground state.", "The crystal lies 64 meV per atom above another structure of this formula, one from our own calculations in space group P6mm."]}, "run_times": {"this_property": ["Our DFT code, r²SCAN single point with Bader charges (12 atoms, 484 k-points): 66 s on 4 vCPUs (Intel Xeon)."]}}